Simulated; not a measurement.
{"material": "amorphous La₀.₆Zr₀.₄O₁.₇ on SiGe₃", "family": "amorphous insulators on silicon, germanium and other cubic channels", "design": {"channel": "SiGe3", "host": "La", "guest": "Zr", "share": 0.4, "nitrogen": 0}, "what": "one cell of amorphous La₀.₆Zr₀.₄O₁.₇", "formula": "La22Zr15O63", "method": "Quenched from the melt with the learned potential PET-MAD, which also gave the vibrations, and relaxed with its cell in r²SCAN (our DFT code). The gap with vibrations is from one snapshot, so its difference from the gap at rest is noisy. A gap is at Γ. It passes over one filled level for every 20 anions, and up to as many empty ones that are spread over fewer than ten atoms. The optical permittivity is from r²SCAN in VASP.", "check_against_measurements": {"summary": "This method failed its check, against internal photoemission from one group on 12 channels and photoemission from seven groups on silicon. Between channels, a change in the insulator's conduction edge over the channel's valence edge was 0.68 eV off (root mean square), where 0.5 was allowed and predicting no change gives 0.70. A change of insulator was 0.69 eV off for electrons, against 0.64, and 0.87 for holes, against 0.92. Without silica, both were about twice as far off as predicting no change. Against internal photoemission, the conduction edges of insulators other than silica lay 0.5 eV too low on silicon, on average, and 0.5 eV too high on germanium. Barriers for holes were 0.7 eV too high on average, and Al₂O₃'s and HfO₂'s on silicon 0.9 to 2.3 eV too high. Nine of the alloy channels weren't compared, SiGe among them. The channel's gap, which the barrier for electrons subtracts, is unchecked, as are the density, the permittivity and the bonds.", "properties": {}}, "caveats": ["By our own rule, a cell is partly crystallised if its cations' strongest Bragg peak is over half a perfect crystal's. Glassy ones have 0.15 to 0.4 of it, and some lie between.", "The hybrid's gaps of these glasses can miss those of real films by about 2 eV either way. Silica's is 9.9 eV against a measured 8.9 (Afanas'ev and Stesmans, 2000)."], "quench_ps": 13.8, "partly_crystallised": false, "density_g_cm3": 5.783, "optical_permittivity_zz": 4.33, "gap_ev": {"r2scan": 4.089, "hse06": 5.101, "dielectric_dependent_pbe0": 5.681, "dielectric_dependent_pbe0_with_vibrations": 5.425}, "cations": {"La": {"anions_around": 6.818, "median_bond_angstrom": 2.498}, "Zr": {"anions_around": 6.067, "median_bond_angstrom": 2.113}}, "largest_force_left_ev_angstrom": 0.058, "structure_from_learned_potential": {"lattice_angstrom": [[11.581, 0.0, 0.0], [0.0, 11.581, 0.0], [0.0, 0.0, 11.581]], "sites_fractional": [["O", 0.6002, 0.3579, 0.1556], ["La", 0.1985, 0.7325, 0.8597], ["La", 0.3481, 0.7791, 0.1985], ["O", 0.1713, 0.11, 0.72], ["La", 0.074, 0.9724, 0.0556], ["O", 0.1611, 0.3732, 0.6608], ["O", 0.7109, 0.8759, 0.9842], ["La", 0.3762, 0.0242, 0.399], ["O", 0.0059, 0.0766, 0.8742], ["Zr", 0.3306, 0.711, 0.4955], ["La", 0.3548, 0.448, 0.1857], ["O", 0.996, 0.1053, 0.2515], ["O", 0.464, 0.6593, 0.4017], ["O", 0.1282, 0.3725, 0.2244], ["O", 0.479, 0.8538, 0.818], ["La", 0.0734, 0.6541, 0.1205], ["O", 0.4432, 0.62, 0.1174], ["O", 0.7247, 0.1644, 0.2049], ["La", 0.3401, 0.9901, 0.7235], ["O", 0.978, 0.5196, 0.5665], ["O", 0.6526, 0.7866, 0.5574], ["La", 0.634, 0.0195, 0.8642], ["O", 0.0299, 0.8397, 0.8958], ["O", 0.5126, 0.1113, 0.2846], ["O", 0.7481, 0.8901, 0.3589], ["O", 0.1997, 0.7917, 0.06], ["O", 0.8053, 0.1449, 0.4356], ["O", 0.1884, 0.1295, 0.4022], ["O", 0.5914, 0.2734, 0.4948], ["Zr", 0.7011, 0.2561, 0.0442], ["Zr", 0.8797, 0.2141, 0.8185], ["Zr", 0.5488, 0.1848, 0.6393], ["O", 0.0636, 0.5537, 0.9417], ["O", 0.9808, 0.3116, 0.414], ["O", 0.5771, 0.1236, 0.0296], ["O", 0.6796, 0.7404, 0.2088], ["Zr", 0.0246, 0.48, 0.7465], ["O", 0.7832, 0.129, 0.9372], ["La", 0.8, 0.3263, 0.5474], ["O", 0.7374, 0.3644, 0.3513], ["O", 0.8757, 0.867, 0.7104], ["O", 0.4012, 0.1089, 0.5708], ["O", 0.7453, 0.5983, 0.0058], ["Zr", 0.589, 0.2671, 0.3088], ["La", 0.0758, 0.497, 0.3933], ["O", 0.9292, 0.5909, 0.2493], ["Zr", 0.027, 0.9602, 0.7345], ["La", 0.532, 0.4773, 0.5093], ["La", 0.087, 0.1977, 0.561], ["O", 0.2275, 0.0123, 0.2014], ["Zr", 0.8718, 0.2222, 0.2948], ["Zr", 0.1645, 0.179, 0.883], ["O", 0.9115, 0.1281, 0.6698], ["La", 0.7946, 0.9806, 0.5472], ["O", 0.1759, 0.8661, 0.7169], ["O", 0.4675, 0.1545, 0.7997], ["Zr", 0.1652, 0.1972, 0.2365], ["Zr", 0.4367, 0.3304, 0.8509], ["O", 0.5835, 0.36, 0.9283], ["O", 0.2596, 0.5495, 0.503], ["O", 0.6533, 0.6857, 0.7943], ["O", 0.8224, 0.3462, 0.9398], ["Zr", 0.6113, 0.7647, 0.3828], ["La", 0.8478, 0.7525, 0.8943], ["O", 0.1634, 0.5967, 0.722], ["O", 0.3092, 0.2619, 0.9451], ["La", 0.5745, 0.7232, 0.0017], ["O", 0.9454, 0.7747, 0.437], ["La", 0.721, 0.4754, 0.8205], ["La", 0.6415, 0.9727, 0.1833], ["O", 0.2507, 0.8259, 0.3922], ["La", 0.3811, 0.0908, 0.0695], ["La", 0.7329, 0.5134, 0.2024], ["La", 0.8359, 0.6626, 0.5841], ["O", 0.6986, 0.244, 0.7236], ["O", 0.4992, 0.88, 0.3208], ["O", 0.6238, 0.026, 0.6513], ["O", 0.3478, 0.4822, 0.8416], ["La", 0.0768, 0.9353, 0.3697], ["O", 0.6999, 0.5001, 0.6099], ["O", 0.7386, 0.6345, 0.3933], ["Zr", 0.5362, 0.7572, 0.6868], ["O", 0.0314, 0.9891, 0.5503], ["O", 0.8529, 0.3399, 0.1573], ["O", 0.3256, 0.2404, 0.1963], ["O", 0.2159, 0.6004, 0.2424], ["La", 0.0087, 0.3764, 0.0443], ["O", 0.8894, 0.3695, 0.7206], ["O", 0.2422, 0.0242, 0.9306], ["O", 0.428, 0.6229, 0.6425], ["O", 0.8926, 0.5972, 0.7722], ["Zr", 0.8545, 0.7532, 0.2945], ["O", 0.4416, 0.3608, 0.6701], ["O", 0.4691, 0.3982, 0.3379], ["Zr", 0.2908, 0.4859, 0.6761], ["O", 0.4742, 0.8955, 0.0841], ["O", 0.4055, 0.8447, 0.5817], ["O", 0.9753, 0.8316, 0.1911], ["O", 0.1084, 0.1877, 0.0594], ["O", 0.044, 0.3103, 0.8563]]}, "structure_after_r2scan": {"lattice_angstrom": [[11.572, 0.228, -0.42], [0.228, 11.29, 0.151], [-0.42, 0.151, 11.96]], "sites_fractional": [["O", 0.5937, 0.3456, 0.1575], ["La", 0.1719, 0.7282, 0.8791], ["La", 0.3739, 0.7736, 0.19], ["O", 0.1629, 0.1279, 0.7336], ["La", 0.0745, 0.9814, 0.0529], ["O", 0.1716, 0.3816, 0.6479], ["O", 0.7133, 0.8591, 0.9747], ["La", 0.3826, 0.0249, 0.397], ["O", 0.0031, 0.0978, 0.8694], ["Zr", 0.3329, 0.7169, 0.4789], ["La", 0.3936, 0.439, 0.1667], ["O", 0.9978, 0.1083, 0.2477], ["O", 0.4724, 0.6615, 0.4026], ["O", 0.0868, 0.3722, 0.2339], ["O", 0.4736, 0.8493, 0.812], ["La", 0.0973, 0.6635, 0.1653], ["O", 0.4977, 0.6129, 0.1242], ["O", 0.7327, 0.1558, 0.2046], ["La", 0.3252, 0.9895, 0.7285], ["O", 0.9539, 0.4914, 0.5653], ["O", 0.6488, 0.7884, 0.5525], ["La", 0.6174, 0.0187, 0.8733], ["O", 0.0128, 0.8609, 0.8888], ["O", 0.5185, 0.1086, 0.2845], ["O", 0.7686, 0.8761, 0.3822], ["O", 0.2011, 0.7949, 0.0647], ["O", 0.7903, 0.1452, 0.4187], ["O", 0.1972, 0.1216, 0.3853], ["O", 0.5942, 0.2525, 0.502], ["Zr", 0.7022, 0.2529, 0.0475], ["Zr", 0.8505, 0.1938, 0.8204], ["Zr", 0.5244, 0.185, 0.6408], ["O", 0.0366, 0.6124, 0.9902], ["O", 0.983, 0.2953, 0.432], ["O", 0.5735, 0.124, 0.0317], ["O", 0.6951, 0.7487, 0.2145], ["Zr", 0.0263, 0.4617, 0.7306], ["O", 0.7773, 0.1137, 0.9517], ["La", 0.8116, 0.3157, 0.5481], ["O", 0.749, 0.3664, 0.3499], ["O", 0.8875, 0.8579, 0.6756], ["O", 0.3671, 0.1256, 0.5701], ["O", 0.7456, 0.5851, 0.9976], ["Zr", 0.6098, 0.2533, 0.3176], ["La", 0.0502, 0.4979, 0.4075], ["O", 0.9199, 0.5842, 0.2369], ["Zr", 0.0171, 0.9697, 0.7287], ["La", 0.5303, 0.4715, 0.5086], ["La", 0.1432, 0.1977, 0.5519], ["O", 0.2314, 0.0208, 0.1891], ["Zr", 0.8773, 0.2299, 0.2953], ["Zr", 0.1591, 0.1993, 0.8901], ["O", 0.8804, 0.1029, 0.6739], ["La", 0.7626, 0.9904, 0.5518], ["O", 0.1707, 0.87, 0.7364], ["O", 0.4525, 0.1545, 0.7977], ["Zr", 0.1595, 0.2046, 0.2259], ["Zr", 0.4359, 0.3318, 0.8514], ["O", 0.5859, 0.3621, 0.9278], ["O", 0.2418, 0.5712, 0.5048], ["O", 0.6554, 0.6857, 0.7799], ["O", 0.8226, 0.3324, 0.9349], ["Zr", 0.6237, 0.7586, 0.384], ["La", 0.8574, 0.7327, 0.9037], ["O", 0.1509, 0.5928, 0.7332], ["O", 0.3175, 0.2725, 0.9502], ["La", 0.573, 0.7197, 0.9782], ["O", 0.9778, 0.7122, 0.4322], ["La", 0.7178, 0.4706, 0.8102], ["La", 0.6478, 0.9663, 0.1805], ["O", 0.2525, 0.8315, 0.3658], ["La", 0.379, 0.0972, 0.0774], ["La", 0.7126, 0.5187, 0.1986], ["La", 0.8384, 0.6663, 0.5858], ["O", 0.6815, 0.222, 0.7379], ["O", 0.5089, 0.8797, 0.3114], ["O", 0.5872, 0.0092, 0.6566], ["O", 0.3603, 0.4978, 0.8354], ["La", 0.0723, 0.9454, 0.374], ["O", 0.7003, 0.4878, 0.6089], ["O", 0.7438, 0.6233, 0.3963], ["Zr", 0.5336, 0.7723, 0.6764], ["O", 0.0555, 0.0061, 0.5528], ["O", 0.8375, 0.3395, 0.1511], ["O", 0.3172, 0.2507, 0.1985], ["O", 0.2742, 0.5921, 0.225], ["La", 0.9844, 0.4057, 0.0441], ["O", 0.8944, 0.3421, 0.7301], ["O", 0.2393, 0.0379, 0.9413], ["O", 0.4295, 0.6312, 0.6324], ["O", 0.8982, 0.5831, 0.7715], ["Zr", 0.8647, 0.7434, 0.2986], ["O", 0.44, 0.3644, 0.67], ["O", 0.4912, 0.3929, 0.3373], ["Zr", 0.2898, 0.5081, 0.6748], ["O", 0.4839, 0.8916, 0.0717], ["O", 0.3907, 0.8581, 0.5681], ["O", 0.9763, 0.8385, 0.2098], ["O", 0.0999, 0.2045, 0.0552], ["O", 0.0795, 0.3666, 0.8742]]}, "run_times": ["r²SCAN and HSE06 on the channel's crystal in our DFT code (8 atoms): 227 s on 16 vCPUs (AMD EPYC).", "melt, quench and vibrations of the glass with PET-MAD, 6 runs (100 atoms): 2,197 to 2,716 s each on 4 vCPUs (AMD EPYC).", "r²SCAN relaxation of the glass in our DFT code, 6 runs (100 atoms): 167 to 1,066 s each on 16 vCPUs (AMD EPYC, Intel Xeon).", "levels of the glass in our DFT code, once with HSE06 and twice with dielectric-dependent PBE0, 6 runs (100 atoms): 274 to 711 s each on 16 vCPUs (AMD EPYC, Intel Xeon).", "melt and quench of the insulator on the channel with PET-MAD, 10 runs (212 atoms): 461 to 1,265 s each on 16 vCPUs (AMD EPYC, Intel Xeon).", "r²SCAN relaxation of the stack in our DFT code, 10 runs (212 atoms): 205 to 737 s each on 16 vCPUs (AMD EPYC, Intel Xeon)."]}